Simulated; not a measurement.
{"formula": "K4BiF", "space_group": "Cmcm", "property": "spin–orbit splittings at the band edges", "method": {"name": "r²SCAN with spin–orbit coupling", "program": "dft", "known_error": "In our tests on 11 semiconductors with no atom heavier than tellurium, r²SCAN's split-off energies were typically 5% under the measured ones (in Carrier and Wei, arXiv:cond-mat/0403409), while its gaps are usually too narrow, and its spin splittings have had only one test against measurement (Sakano et al., arXiv:1205.3005)."}, "notes": ["The bands, and so the gap, were made self-consistent with spin–orbit coupling, with no atom moved.", "The crystal has an inversion, which with time reversal keeps every level twofold, so no band's spins are split.", "The remaining notes are on the crystal's structure and ground state.", "The ground state's two gaps alone don't show whether spin–orbit coupling has inverted the bands.", "Without spin–orbit coupling, the gap in r²SCAN+rVV10 of a compound of Pb, Bi or Po can be far wider than the real one, as it is in PbTe and Bi₂Te₃.", "With spin–orbit coupling a gap in r²SCAN+rVV10 is usually too narrow, unless the bands are inverted, so it needn't be nearer the real one than the gap without."], "caution": "Some of these results are doubtful; see the notes after them.", "structure": {"cell": {"a": 5.78, "b": 18.428, "c": 7.475}, "sites": [["K", "4a", 0, 0, 0], ["K", "4c", 0, 0.4239, 0.25], ["K", "8f", 0, 0.1893, 0.5017], ["Bi", "4c", 0, 0.6259, 0.25], ["F", "4c", 0, 0.9058, 0.25]], "relaxed_in": "r²SCAN+rVV10", "starting_structure": "a calculated one from the Alexandria database"}, "values": {"r²SCAN_gap_without_the_coupling_eV": 0.64, "r²SCAN_gap_with_the_coupling_eV": 0.42, "valence_top_at": "Γ", "conduction_bottom_at": "Γ", "valence_spin_splitting_meV": 0, "valence_spin_splitting_coefficient_α_eV_Å": 0, "conduction_spin_splitting_meV": 0, "conduction_spin_splitting_coefficient_α_eV_Å": 0}, "ground_state": {"method": "r²SCAN+rVV10", "program": "dft", "energy_above_hull_meV_per_atom": 11, "magnetic_order": "none"}, "notes_on_the_results": {"notes": ["In so narrow a gap the coupling may have inverted the bands, which this calculation doesn't check.", "Without the coupling, neither edge is a threefold level that lies clear of the other bands, so no split-off energy is given."]}, "run_times": {"this_property": ["r²SCAN single point, 2 runs (12 atoms): 9 s (24 k-points) and 21 s (120 k-points) on 4 vCPUs (Intel Xeon).", "r²SCAN single point with band energies (12 atoms, 72 k-points, bands at 82 k-points): 9 s on 16 vCPUs (AMD EPYC).", "r²SCAN single point with band energies (12 atoms, 72 k-points, bands at 16 k-points): 20 s on 4 vCPUs (Intel Xeon).", "r²SCAN+SOC single point with band energies (12 atoms, 48 k-points, with a search for the band edges over many further k-points): 13 s on 16 vCPUs (AMD EPYC).", "Together these used 9.2 vCPU-minutes."]}}